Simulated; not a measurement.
{"formula": "TlCuScCl6", "space_group": "C2", "property": "effective masses", "method": {"name": "r²SCAN+rVV10 without spin–orbit coupling or phonons, as the bare bands' conductivity masses, averaged over each edge's carriers at 300 K", "program": "The DFT code and BoltzTraP2 26.3.1"}, "notes": ["A carrier's mass is the harmonic mean over directions.", "The distance to the next band is the least at one k-point, among the states within 0.1 eV of the edge.", "The moments are held in their order, which a real crystal may have lost at 300 K. Another order, even of nearly the same energy, can halve or double a heavy mass.", "Values are capped at 50 mₑ. A heavier mass is only rough, and the interpolation's noise can make it far too light.", "The remaining notes are on the crystal's structure and ground state.", "r²SCAN binds monovalent Cu in halides too weakly against divalent Cu and the metal, by 0.3 to 0.5 eV for each Cu atom in our tests against measurement. So it makes the real CuCl, CuBr and CuI unstable, and halides with less Cu too stable.", "Without a U, the gap in r²SCAN+rVV10 of a compound with moments on an open d shell can be several times too narrow.", "r²SCAN+rVV10 can choose the wrong magnetic order, or give one to a crystal that really has none."], "caution": "Some of these results are doubtful; see the notes after them.", "structure": {"cell": {"a": 6.733, "b": 10.603, "c": 6.831, "beta": 95.25}, "sites": [["Tl", "2a", 0, 0, 0], ["Cu", "2b", 0, 0.3143, 0.5], ["Sc", "2b", 0, 0.6589, 0.5], ["Cl", "4c", 0.1176, 0.4704, 0.7106], ["Cl", "4c", 0.1775, 0.7934, 0.7413], ["Cl", "4c", 0.1872, 0.1645, 0.6775]], "relaxed_in": "r²SCAN+rVV10", "starting_structure": "a calculated one from the Alexandria database"}, "values": {"electron_mass_mₑ": 28, "electron_masses_by_direction_mₑ": {"at 4° from the normal to the bc plane": 20, "along b": 21, "at 4° from c": "over 50"}, "electron_density_of_states_mass_mₑ": 13, "effective_density_of_conduction_states_at_300_K_per_cm3": 1.1e+21, "distance_to_the_next_conduction_band_of_its_spin_eV": 2.46, "hole_mass_mₑ": 4.2, "hole_masses_by_direction_mₑ": {"at 16° from [10−1]": 2.7, "at 16° from [101]": 4.7, "along b": 7.0}, "hole_density_of_states_mass_mₑ": 4.7, "effective_density_of_valence_states_at_300_K_per_cm3": 2.6e+20, "distance_to_the_next_valence_band_of_its_spin_eV": 0.09}, "ground_state": {"method": "r²SCAN+rVV10", "program": "dft", "energy_above_hull_meV_per_atom": 38, "magnetic_order": "antiferromagnetic"}, "notes_on_the_results": {"notes": ["Electrons: 19.9 mₑ at 4° from the normal to the bc plane, 21.0 along b and 120 at 4° from c, with a harmonic mean of 28.3. Their density-of-states mass, with all bands and valleys, is 12.8 mₑ. At the edge's own wavevector, the next band of its spin lies 2.59 eV higher. Among the states within 0.1 eV of the edge, that vertical distance falls to about 2.46 eV.", "The gap of these bands, 1.04 eV, is well under HSE06's, 2.32, but HSE06 can overstate the gaps of such compounds, so either may be the nearer.", "The magnetic cell is twice as large as the crystal's primitive cell. That folds the bands, so the next band can be the same one, brought from another wavevector."], "on_the_method": {"known_error": "We have no test on magnets or on bands as narrow as its electrons' and holes', whose masses depend strongly on the functional, and whose real carriers often hop as small polarons."}}, "run_times": {"this_property": ["r²SCAN+rVV10 single point with band energies, 6 runs (18 atoms, 96 k-points, spin-polarised): from 39 s (bands at 2 k-points) to 3.8 min (bands at 320 k-points) on 16 vCPUs (Intel Xeon), summing to 12 min.", "BoltzTraP2, band interpolation and Boltzmann transport (18 atoms, 10 bands, 424 irreducible k-points): 5 s on 4 vCPUs (AMD EPYC).", "Together these used 3.3 vCPU-hours."]}}